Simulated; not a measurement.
{"formula": "AgCd2AlS4", "space_group": "I-42m", "property": "doping limits", "method": {"name": "r²SCAN supercells of the charged native defects, at one k-point, corrected for their size, and set against HSE06's band edges", "program": "VASP 6.6.1, with our DFT code for the band edges and the permittivity, and pydefect 0.10.1 for the correction", "known_error": "Where two crystals' limits differed by 0.75 eV or more, the one with the lower value had reached the higher measured carrier density in 26 of 26 p-type pairs, mostly against three oxides, and 36 of 47 n-type ones, and in wide gaps the limits can be too hopeful by 0.7 eV or more."}, "notes": ["The limits are from vacancies of Ag, Cd, Al and S; interstitial Ag, Cd, Al and S; the antisites S on Ag, S on Cd, S on Al, Ag on S, Cd on S, Cd on Ag, Al on S, Al on Ag, Al on Cd, Ag on Cd, Ag on Al and Cd on Al. Net charges are in brackets, with any spin. With its electrons paired, each is taken at its usual charges, or, if it has none, at growing charges of both signs, up to one that is too great for it, and beyond 4 only as far as its ions' full charges lead. Unpaired electrons are tried where one of those states has a level for them. A listed state needn't be the defect's stable one anywhere in the gap, and at a high charge may include carriers that the host traps beside it. The supercell has 48 atoms, and its images lie 10.7 Å apart. There, at one mean-value k-point, away from Γ, VASP relaxed 73 defect structures with PBEsol, and then, with r²SCAN, each defect's best at each charge that it held. A relaxation stops, often at its first step in the second functional, once it is predicted to gain under 4 meV more in the first or 8 meV in the second, and that gain is counted. One that runs out of steps may have up to 50 meV left. The size correction (after Kumagai and Oba) uses a static permittivity of 8.3 to 8.6 by axis.", "A limit is the Fermi level at which the first of these native defects costs nothing, and says nothing of whether a dopant dissolves or is shallow.", "The remaining notes are on the crystal's structure and ground state.", "r²SCAN puts Cu's and Ag's filled d levels too high, so such a compound's gap is typically 0.6 to 1.1 eV too narrow, and can close."], "structure": {"cell": {"a": 5.818, "c": 10.997}, "sites": [["Ag", "2a", 0, 0, 0], ["Cd", "4d", 0, 0.5, 0.25], ["Al", "2b", 0, 0, 0.5], ["S", "8i", 0.2271, 0.2271, 0.3843]], "relaxed_in": "r²SCAN", "starting_structure": "a calculated one, made by putting other elements into a structure from the Materials Project or the Crystallography Open Database and relaxing it with the learned potential PET-OMat"}, "values": {"host_band_gap_eV": 2.47, "p_type_limit_above_valence_band_eV": 0.72, "n_type_limit_below_conduction_band_eV": 0.43, "growth_for_these_limits": "the best for each doping"}, "ground_state": {"method": "r²SCAN", "program": "our DFT code", "energy_above_hull_meV_per_atom": 0, "magnetic_order": "none"}, "notes_on_the_results": {"notes": ["Aligned by the mean electrostatic potential, HSE06's valence-band top lies 0.52 eV below r²SCAN's, and its conduction-band bottom 0.17 eV above r²SCAN's, whose gap is 1.79 eV with the supercell's settings. The chemical potentials are bounded by the crystal's competing phases, calculated in our DFT code with r²SCAN at 0 K. Any lower form of its own formula is ignored.", "p-type limit: 0.72 eV, counted from the valence-band top into the gap. With the Fermi level there, Cd on Ag (+) costs nothing. This is in the growth that favours p-type doping most, with chemical potentials, counted from the elements at 0 K, of −0.17 eV for Ag, −1.58 eV for Cd, −3.41 eV for Al and −0.04 eV for S, in equilibrium with solid CdS from the Materials Project, solid AgAlS₂ from the Materials Project, solid AgS₂ (structure by analogy) and solid Ag₂S from the Materials Project. The limit depends on how stable solid AgS₂ really is, for which only a predicted structure was used.", "In that growth, with the Fermi level at the valence-band top, the formation energies, in the order in which the donors would pin it, are −0.72 eV for Cd on Ag (+), −0.55 eV for Al on Cd (+), −0.24 eV for Al on Ag (2+), 0.09 eV for interstitial Ag (+), 0.56 eV for interstitial Al (3+), 0.41 eV for interstitial Cd (2+), 0.85 eV for the S vacancy (2+), 1.65 eV for S on Al (3+), 1.67 eV for Ag on S (3+), 1.30 eV for S on Al (2+, spin 1/2), 1.37 eV for S on Cd (2+), 5.00 eV for Al on S (5+), 4.07 eV for Al on S (4+, spin 1/2), 2.12 eV for Ag on S (2+, spin 1/2), 1.10 eV for S on Ag (+), 2.46 eV for Cd on S (2+), 3.95 eV for Al on S (3+), 1.56 eV for S on Cd (+, spin 1/2), 1.71 eV for S on Al (+), 2.07 eV for Ag on S (+), 2.37 eV for interstitial Cd (+, spin 1/2), 5.76 eV for Al on S (2+, spin 1/2), 3.94 eV for Cd on S (+, spin 1/2) and 6.63 eV for Al on S (+). Where a defect costs more at a greater charge, by these energies it never takes that charge with the Fermi level in the gap. For Cd on S (4+) and a lower form of Al on S (5+) there is only a rough estimate from PBEsol, by which each would pin the Fermi level later. Cd on Ag (+) has 4 S at 2.56 Å, where Ag had 4 S at 2.58 Å.", "n-type limit: 0.43 eV, counted from the conduction-band bottom into the gap. With the Fermi level there, the Ag vacancy (−) and Ag on Cd (−) cost nothing. This is in the growth that favours n-type doping most, with chemical potentials, counted from the elements at 0 K, of 0.00 eV for Ag, −0.94 eV for Cd, −2.28 eV for Al and −0.68 eV for S, in equilibrium with elemental Ag, solid CdS from the Materials Project and solid AgAlS₂ from the Materials Project.", "In that growth, with the Fermi level at the conduction-band bottom, the formation energies, in the order in which the acceptors would pin it, are −0.43 eV for the Ag vacancy (−), −0.43 eV for Ag on Cd (−), −0.08 eV for the Cd vacancy (2−), −0.04 eV for Cd on Al (−), 0.49 eV for Ag on Al (2−), 1.39 eV for the Al vacancy (3−), 1.89 eV for interstitial S (2−), 1.90 eV for the Al vacancy (2−, spin 1/2), 1.24 eV for Ag on Al (−, spin 1/2), 2.89 eV for the S vacancy (2−), 1.69 eV for the Cd vacancy (−, spin 1/2), 5.74 eV for Ag on S (3−), 7.70 eV for Cd on S (4−), 6.46 eV for Cd on S (3−, spin 1/2), 4.58 eV for Ag on S (2−, spin 1/2), 2.49 eV for interstitial S (−, spin 1/2), 2.52 eV for the S vacancy (−, spin 1/2), 7.78 eV for Al on S (3−), 5.27 eV for Cd on S (2−), 6.64 eV for Al on S (2−, spin 1/2), 3.36 eV for Ag on S (−), 4.82 eV for Cd on S (−, spin 1/2) and 6.13 eV for Al on S (−, spin 1). Where a defect costs more at a greater charge, by these energies it never takes that charge with the Fermi level in the gap. For a lower form of Ag on S (3−) there is only a rough estimate from PBEsol, by which it would pin the Fermi level later. Around the Ag vacancy (−), its 4 nearest S (at first 2.58 Å away) move about 0.1 Å inwards.", "HSE06 often falls short in a gap this wide. DD-RSH-CAM, a hybrid whose exact exchange follows the crystal's screening in r²SCAN, puts the band edges 3.1 eV apart, by our DFT code and without spin–orbit coupling. With its edges in place of HSE06's, the same defects would give a p-type limit of 1.17 eV and an n-type limit of 0.65 eV. In our tests on four oxides and nitrides, published n-type limits lay within about 0.2 eV of DD-RSH-CAM's, and three p-type ones between the two hybrids'.", "S on Ag (3+), S on Ag (2+), S on Cd (4+) and S on Cd (3+) are left out, since each doesn't hold that charge here, and takes electrons from the valence band or from distant atoms. Whether a defect holds a charge was tested only in PBEsol or r²SCAN, so a state that is left out might be held with the Fermi level between r²SCAN's band edge and HSE06's. A hole or an electron in a wide orbital that is made of a band's own states is taken to move with that band's edge from r²SCAN to HSE06. The formation energies above include that change, which is 0.52 eV for the Cd vacancy (−, spin 1/2)."]}, "run_times": {"this_property": ["Our DFT code, r²SCAN single point (8 atoms, 75 k-points): 7 s on 4 vCPUs (AMD EPYC).", "Our DFT code, HSE06 single point with band energies (8 atoms, 75 k-points, bands at 2 k-points): 58 s on 16 vCPUs (AMD EPYC).", "Our DFT code, r²SCAN single point with band energies (8 atoms, 5×5×5 k-mesh, bands at 4 k-points): 8 s on 4 vCPUs (AMD EPYC).", "Our DFT code, r²SCAN DFPT Γ-point phonons, permittivity and Born charges with their ground state (8 atoms, 75 k-points, further k-points of its own for the field's response): 75 s on 4 vCPUs (Intel Xeon 6975P-C).", "pydefect, finite-size charge corrections, 122 runs: 1 to 3 s each on 4 vCPUs (AMD EPYC), summing to 4.2 min.", "Our DFT code, r²SCAN DFPT permittivity and Born charges with their ground state (8 atoms, 75 k-points, further k-points of its own for the field's response): 33 s on 4 vCPUs (AMD EPYC).", "Our DFT code, RPA@r²SCAN dielectric matrix at one q-point with its ground state (8 atoms, 4 k-points, 776 empty bands, 150 eV screening cutoff): 13 s on 16 vCPUs (AMD EPYC).", "Our DFT code, DD-RSH-CAM single point (8 atoms, 75 k-points): 41 s on 16 vCPUs (AMD EPYC).", "Our DFT code, DD-RSH-CAM's screened stand-in single point with band energies (8 atoms, 75 k-points, bands at 2 k-points): 58 s on 16 vCPUs (AMD EPYC).", "Its runs, timed or not, include those on the perfect crystal, and any on an element, but not those behind its hull of competing phases."]}}